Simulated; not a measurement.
{"formula": "K8SnSb4", "space_group": "Fd-3m", "property": "lattice thermal conductivity", "of": {"temperature_K": 600}, "method": {"name": "the phonons' Boltzmann equation with three-phonon, four-phonon and isotope scattering, and wave-like tunnelling between branches, on forces from r²SCAN+rVV10", "program": "The DFT code, phono3py 4.13 and FourPhonon 1.3, with our own scripts for the force constants", "known_error": "In our tests near 300 K, some in PBEsol, crystals that were too anharmonic for this method or had imaginary modes came out at 0.3 to 4 times the measured value."}, "notes": ["An element's sites are numbered in the order in which the structure lists them.", "Wavevectors q are in the reciprocal axes of the conventional cell.", "The values leave out spin–orbit coupling.", "The remaining notes are on the crystal's structure and ground state.", "With spin–orbit coupling a gap in r²SCAN+rVV10 is usually too narrow, so it needn't be nearer the real one than the gap without."], "caution": "Some of these results are doubtful; see the notes after them.", "structure": {"origin_choice": 2, "cell": {"a": 16.224}, "sites": [["K", "16c", 0, 0, 0], ["K", "48f", 0.3986, 0.125, 0.125], ["Sn", "8a", 0.125, 0.125, 0.125], ["Sb", "32e", 0.2283, 0.2283, 0.2283]], "relaxed_in": "r²SCAN+rVV10", "starting_structure": "a measured one from the Crystallography Open Database"}, "values": {"conductivity_W_per_m_K": null}, "ground_state": {"method": "r²SCAN+rVV10", "program": "dft", "energy_above_hull_meV_per_atom": 0, "magnetic_order": "none"}, "notes_on_the_results": {"notes": ["The conductivity isn't settled, since in displacements as large as thermal motion's at 600 K the cubic forces are 37.0% of the harmonic ones, and we trust force constants of the lattice at rest only up to 30%. Its phonons' widths are on average 5.3% of their frequencies. The fitted force constants give no imaginary phonon.", "The solution itself came to 0.49 W/(m K), as a mean over directions. That and the figures below may be far off, and count as no values. In our tests, crystals that were too anharmonic mostly came out at 0.4 to 0.9 times their measured conductivities, but CuI at 4 times. The force constants were fitted to the forces in 30 randomly displaced supercells, with Born charges found by perturbation theory with r²SCAN.", "The heat capacity is 1.00 MJ/(m³ K). In displacements as large as classical thermal motion's, the cubic forces are 37% of the harmonic ones. The strongest bonds set that figure, which says little of a loosely held atom. Over all the modes, most of which carry little heat, the phonons' widths are on average 5.3% of their frequencies, and would be 3.3% without four-phonon scattering. Four-phonon collisions make 12% of the scattering of those that carry the heat.", "Half of the heat is carried by phonons below 23 cm⁻¹, and nine tenths below 68, in a spectrum that reaches 166. Half is carried by free paths of over 15 nm, in modes that hold 0.62% of the heat capacity. Half is carried by phonons that are faster than 1.6 km/s, and half by those that live longer than 7.2 ps. These medians follow whichever modes still carry the heat, so more scattering can raise them.", "By frequency, in steps of 10 cm⁻¹ from zero, the shares of the heat are 12, 32, 23, 9, 5, 5, 4, 3, 1 and 1%, with 4% above 100. By branch, counted from the lowest at each wavevector, the first 6 carry 24, 27, 26, 1, 2 and 1%, and the other 72 together 19%.", "These are the 8 modes with the largest shares of the heat on this mesh of 343 wavevectors, each with its number of equivalent wavevectors, its frequency, speed and lifetime, and their joint share: branch 3 at q = (1/7, 1/7, 1/7), ×8, 16 cm⁻¹, 3.1 km/s, 16 ps, 7.6%; branch 1 at q = (1/7, 1/7, 1/7), ×8, 8 cm⁻¹, 1.6 km/s, 50 ps, 6.2%; branch 2 at q = (1/7, 1/7, 1/7), ×8, 8 cm⁻¹, 1.6 km/s, 50 ps, 6.2%; branch 3 at q = (2/7, 0, 0), ×6, 17 cm⁻¹, 2.8 km/s, 19 ps, 5.1%; branch 3 at q = (3/7, 1/7, 1/7), ×24, 28 cm⁻¹, 2.6 km/s, 6.1 ps, 4.3%; branch 1 at q = (3/7, 1/7, 1/7), ×24, 17 cm⁻¹, 1.8 km/s, 10 ps, 3.7%; branch 3 at q = (2/7, 2/7, 0), ×12, 25 cm⁻¹, 2.6 km/s, 8.6 ps, 3.4%; branch 1 at q = (2/7, 2/7, 0), ×12, 12 cm⁻¹, 1.5 km/s, 23 ps, 2.9%. The modes nearest Γ also stand for the longer waves that the mesh misses, so their shares, and those of the lowest frequencies, depend on the mesh.", "It would be 12% higher without four-phonon scattering, the same with one isotope of each element, and the same by relaxation times. Tunnelling between modes gives 33% of it, or 0.16 W/(m K), which is left out of the shares of the heat above. Our own correction for the longest sound waves, which phono3py's mesh samples poorly, gives 10% of the conductivity. In grains of 100 nm, whose walls scatter every phonon, it is 0.42 W/(m K), or 86% as much. That includes 0.16 W/(m K) of tunnelling, which was calculated again with the walls' scattering added to the modes' widths. Of the heat in those grains, tunnelling aside, half is carried below 25 cm⁻¹ and nine tenths below 75, and the lowest three branches carry 72%. Tunnelling isn't calculated again for the mean values without four-phonon scattering and with one isotope of each element, but is held at 0.16 W/(m K).", "By the fitted force constants, the lowest optical mode at Γ is 50 cm⁻¹, with 64% of its kinetic energy on Sb and 36% on K (36% on K2); and the lowest mode of the waves that double the cell, at L, is 22 cm⁻¹, moving the atoms mostly across the wavevector, with 56% of its kinetic energy on Sb, 29% on K (20% on K2) and 15% on Sn. Under 40 cm⁻¹ the fit can be off by tens of cm⁻¹, and can hide a weak instability. A mode can be low because its atoms are heavy, so these shares needn't show which atom is held most loosely.", "At 600 K its phonons are strongly damped. Heat then also shifts their frequencies, which is left out, and can change the value by a third or more.", "A separate calculation of its harmonic spectrum, by frozen waves, found no imaginary mode at its own wavevectors.", "The remaining notes are on the crystal's structure and ground state.", "The ground state's band edges weren't searched for again with spin–orbit coupling, so its gap with that may be too wide.", "In r²SCAN+rVV10, a gap as narrow as this crystal's is often half the real one, or less."]}, "run_times": {"this_property": ["Drawing of randomly displaced supercells: 1 s on 4 vCPUs (AMD EPYC).", "r²SCAN+rVV10 single point, 34 runs: from 73 s (78 atoms, 12 k-points) to 4.2 min (130 atoms, 12 k-points) on 16 vCPUs (AMD EPYC), summing to 71 min.", "r²SCAN DFPT permittivity and Born charges with their ground state (26 atoms, 4×4×4 k-mesh, further k-points of its own for the field's response): 82 s on 16 vCPUs (AMD EPYC).", "phono3py and FourPhonon, phonon Boltzmann transport with three-phonon scattering and randomly sampled four-phonon processes, after a fit of force constants to given forces (26 atoms, 343 three-phonon q-points): 2.1 min on 16 vCPUs (AMD EPYC).", "Together these used 20 vCPU-hours."]}}